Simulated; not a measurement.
{"formula": "LiVSi2O6", "space_group": "P2_1/c", "property": "electric field gradients and quadrupole couplings", "method": {"name": "r²SCAN+U (U = 1 eV on V)", "program": "dft", "known_error": "In our tests on 74 crystals, none a known magnet or with a U, 83 quadrupole couplings lay typically 10% from the measured ones, but small ones can be far off, and in four salts with nearly degenerate d orbitals Fe's Mössbauer splittings were mostly 1.6 to 3 times too large."}, "notes": ["The gradients are for atoms at rest. Vzz is the tensor's principal value of largest size. A coupling is the size of eQVzz/h, for the isotope's tabulated quadrupole moment Q (Stone, IAEA, INDC(NDS)-0833, 2021). A site's number counts its element's sites in the structure's order.", "The gradients are those of the magnetic state, whose order, uneven filling of the orbitals or slight distortion can give a site a gradient or an asymmetry that the structure's symmetry forbids. Where it makes a site's atoms differ, the largest is given. An NQR line leaves out the hyperfine field of that order, which would split it.", "The remaining notes are on the crystal's structure and ground state.", "In our tests on oxides, the gap in r²SCAN with a U missed measured ones by 0.5 eV on average, and was about as often too wide as too narrow.", "r²SCAN+U can choose the wrong magnetic order, or give one to a crystal that really has none."], "caution": "The crystal's structure or ground state is in some doubt; see the notes after the results.", "values": {"sites": {"Li": {"Vzz_1e21_V_per_m2": -0.096, "asymmetry": 0.55, "isotope": "7Li", "quadrupole_coupling_size_MHz": 0.093, "highest_NQR_line_MHz": 0.049}, "V": {"Vzz_1e21_V_per_m2": -8.26, "asymmetry": 0.03, "Vzz_axis": "towards a neighbouring O", "isotope": "51V", "quadrupole_coupling_size_MHz": 10.4, "highest_NQR_line_MHz": 2.23}, "Si1": {"Vzz_1e21_V_per_m2": -2.35, "asymmetry": 0.27}, "Si2": {"Vzz_1e21_V_per_m2": -2.54, "asymmetry": 0.38}, "O1": {"Vzz_1e21_V_per_m2": 8.35, "asymmetry": 0.38, "isotope": "17O", "quadrupole_coupling_size_MHz": 5.17, "highest_NQR_line_MHz": 1.51}, "O2": {"Vzz_1e21_V_per_m2": 6.28, "asymmetry": 0.24, "isotope": "17O", "quadrupole_coupling_size_MHz": 3.89, "highest_NQR_line_MHz": 1.15}, "O3": {"Vzz_1e21_V_per_m2": 5.07, "asymmetry": 0.78, "isotope": "17O", "quadrupole_coupling_size_MHz": 3.14, "highest_NQR_line_MHz": 0.86}, "O4": {"Vzz_1e21_V_per_m2": 5.04, "asymmetry": 0.72, "isotope": "17O", "quadrupole_coupling_size_MHz": 3.12, "highest_NQR_line_MHz": 0.864}, "O5": {"Vzz_1e21_V_per_m2": 5.81, "asymmetry": 0.17, "isotope": "17O", "quadrupole_coupling_size_MHz": 3.59, "highest_NQR_line_MHz": 1.07}, "O6": {"Vzz_1e21_V_per_m2": 8.65, "asymmetry": 0.3, "isotope": "17O", "quadrupole_coupling_size_MHz": 5.35, "highest_NQR_line_MHz": 1.58}}}, "structure": {"cell": {"a": 9.31, "b": 8.609, "c": 5.281, "beta": 103.14}, "sites": [["Li", "4e", 0.2489, 0.0085, 0.0153], ["V", "4e", 0.2503, 0.6556, 0.018], ["Si", "4e", 0.0491, 0.16, 0.2652], ["Si", "4e", 0.4505, 0.1602, 0.7058], ["O", "4e", 0.1089, 0.2308, 0.0204], ["O", "4e", 0.1202, 0.5095, 0.8058], ["O", "4e", 0.1309, 0.6649, 0.3053], ["O", "4e", 0.369, 0.6632, 0.7268], ["O", "4e", 0.3736, 0.5037, 0.2341], ["O", "4e", 0.3954, 0.2215, 0.4068]], "relaxed_in": "r²SCAN+U (U = 1 eV on V)", "starting_structure": "a measured one from the Crystallography Open Database"}, "ground_state": {"method": "r²SCAN+U", "program": "dft", "energy_above_hull_meV_per_atom": 0, "magnetic_order": "antiferromagnetic"}, "notes_on_the_results": {"notes": ["Among the atoms of V, Vzz lies along 2 different directions.", "By Löwdin's projections, V's d orbitals hold 3.21 electrons, and dxy + dx²−y² − (dxz + dyz)/2 − dz² is −0.72, with z along the axis of Vzz. These counts move charge from anions to cations, so they compare only between sites with like neighbours, and to about 0.03 electron. A positive imbalance makes Vzz more positive, but uneven p orbitals, which aren't counted, often outweigh it.", "The remaining notes are on the crystal's structure and ground state.", "The electrons with a U may settle in several states, and this is the lowest that a search found in this cell."]}, "run_times": {"this_property": ["r²SCAN+U single point with electric field gradients (40 atoms, 112 k-points, spin-polarised): 1.8 min on 16 vCPUs (AMD EPYC).", "r²SCAN+U single point (40 atoms, 112 k-points, spin-polarised): 1.9 min on 16 vCPUs (AMD EPYC).", "Together these used 59 vCPU-minutes."]}}